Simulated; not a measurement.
{"material": "amorphous SiO₂/largely crystalline HfO₂ with an oxide layer of 75% Mg and 25% W", "family": "dipole layers between amorphous silica and largely crystalline hafnia", "design": {"dopant": "Mg", "codopant": "W", "share": 25}, "added_cations_1e14_per_cm2": {"Mg": 5.44, "W": 1.81}, "method": "Learned potentials made this structure. NEP89 quenched the two films, and PET-MAD relaxed them, and then, with every mass set to 25 u, melted the middle of the stack at 5000 K, held it at 3200 K for 4.5 ps, cooled it to 1400 K in 9 ps and then to 100 K, and relaxed it. r²SCAN at 500 eV (PAW, Γ point, dipole correction) then relaxed it for up to 12 steps, towards 0.12 eV/Å. Atoms tagged 0 stayed where the potentials put them, and those tagged 2 moved as one body. The undoped stacks' and crystalline oxides' values were calculated beforehand in the DFT code, with the same PAW files. A threshold shift is the vacuum step of a blank, which is the same stack with a layer of HfO₂, less this stack's.", "check_against_measurements": "This method missed its check: for six elements, differences between mean shifts were 0.32 V off, where 0.25 was allowed and predicting no change gives 0.44. That supports a large change's direction, and not its size. The other quantities are unchecked. No measured shift was compared for W.", "limits": "There is no silicon channel, gate metal or fixed charge, and the layer was put at the interface by hand. The potentials have no explicit long-range electrostatics. PET-MAD's energies favour large dipoles more than r²SCAN's do, so it probably exaggerates differences between layers. The slab's free faces can set its gap. The melt's height is fixed by an assumed volume for each oxide, which the added thickness mostly repeats.", "note": "This is one small glass. Its step scatters from glass to glass by 0.6 to 1.2 V, depending on the layer, so only the mean of many is a prediction. A state's shares are as the DFT code divides it among the atoms, and another division would give other shares.", "zero_of_the_shifts": "The blank only adds HfO₂ to HfO₂, which should shift nothing, yet its vacuum step lies 0.26 ± 0.05 V from that of the stack with no layer, for an unknown cause. So the zero of these shifts is unsure by about that much, and those from the blank were mostly more negative than the measured ones. This layer's mean shift is negative from the blank and positive from the stack with no layer, so the calculation doesn't show which way it moves a threshold.", "threshold_shift_of_all_cells_V": {"mean": -0.252, "standard_error": 0.067, "cells": 127, "mean_from_the_stack_with_no_layer": 0.016}, "r2SCAN": {"vacuum_step_hafnia_less_silica_eV": -0.565, "slab_gap_eV": 2.841, "highest_filled_state_shares": {"Si": 0.0, "O": 0.95, "Hf": 0.05, "Mg": 0.0, "W": 0.0}, "lowest_empty_state_shares": {"Si": 0.01, "O": 0.37, "Hf": 0.05, "Mg": 0.01, "W": 0.56}, "threshold_shift_V": -0.056, "largest_force_left_eV_per_angstrom": 0.044, "dopants": {"Mg": {"effective_coordination_number": 4.09, "oxygen_bond_angstrom": 2.015, "share_of_its_oxygens_on_Si": 0.84, "share_of_its_oxygens_on_Hf": 0.21}, "W": {"effective_coordination_number": 4.73, "oxygen_bond_angstrom": 1.85, "share_of_its_oxygens_on_Si": 0.27, "share_of_its_oxygens_on_Hf": 0.55}}, "Si_O_Si_bridges": 37, "oxygens_on_one_Si": 22, "O_O_bonds": 0}, "structure_from_the_learned_potentials": {"cell_angstrom": [10.5, 10.5, 29.0], "elements": "Si O O Si Si O O O O Si O O O Si O Si O Si O O O O Si O Si Si Si Si O O Si O O O Si Si Si Si O O O O Si O O O Si O O O O O O O O Si O O O O O O O O O Si O Si O Si O Si O O O Hf O O Hf O Hf Hf Hf O O Hf Hf O Hf O O O Hf O Hf O O O O O Hf Hf O O Hf O Hf O O O O O O Hf Hf O O Hf O O O O O Hf O Hf O O O Hf O Hf O O O Hf Hf O O Hf O O O O O O O Mg O O O Mg W Mg W O O Mg O O O Mg Mg O", "tags": "01111010111010101101110001110011001101001000010100111111110111100010000121221121212121122221121111212221221111211112212212112222221221121211212111111111111111111111", "positions_angstrom": [[6.169, 8.598, 8.677], [0.796, 10.373, 11.679], [10.065, 3.204, 9.684], [9.948, 10.061, 10.92], [5.597, 0.471, 15.126], [3.147, 6.063, 6.918], [2.267, 5.012, 11.008], [7.966, 6.501, 6.175], [5.508, 7.883, 9.975], [8.013, 8.362, 12.443], [7.093, 1.082, 15.058], [3.481, 0.656, 8.338], [3.919, 4.787, 14.107], [1.668, 5.991, 7.608], [6.408, 8.788, 12.28], [1.436, 3.488, 6.309], [0.701, 1.414, 13.975], [0.716, 2.825, 13.2], [7.749, 8.847, 8.869], [9.778, 9.535, 15.488], [5.336, 1.212, 10.4], [1.323, 7.374, 11.6], [9.06, 3.06, 6.655], [9.16, 4.525, 7.299], [2.323, 1.757, 8.526], [9.45, 4.072, 10.898], [4.893, 4.941, 12.779], [1.239, 6.193, 10.588], [2.502, 4.258, 5.296], [5.231, 5.897, 5.518], [8.825, 7.867, 9.592], [6.294, 4.293, 13.131], [0.892, 1.212, 9.047], [1.892, 6.64, 9.088], [5.166, 7.932, 11.547], [0.225, 10.109, 16.714], [6.396, 6.218, 6.662], [2.072, 8.527, 15.257], [6.425, 4.864, 7.599], [9.197, 1.808, 7.688], [8.366, 7.958, 13.926], [5.918, 7.503, 7.518], [6.14, 3.351, 7.022], [2.119, 2.193, 6.973], [5.834, 2.175, 8.092], [2.887, 2.788, 9.673], [3.899, 4.96, 5.946], [4.008, 9.028, 11.727], [10.445, 3.09, 5.714], [4.702, 3.563, 6.273], [8.95, 5.664, 14.473], [9.981, 3.245, 12.245], [10.252, 5.492, 10.703], [7.874, 4.019, 10.804], [4.906, 6.47, 12.204], [2.846, 3.555, 11.093], [4.423, 3.858, 11.566], [9.102, 0.748, 10.192], [7.493, 2.953, 6.14], [2.125, 2.779, 12.325], [8.261, 7.449, 11.093], [10.091, 8.832, 9.882], [0.115, 9.174, 17.982], [9.209, 6.753, 8.506], [0.376, 6.528, 6.688], [5.028, 0.92, 8.756], [8.947, 9.716, 12.217], [9.854, 1.72, 9.171], [5.696, 10.062, 8.256], [9.309, 6.097, 7.058], [1.32, 4.409, 7.669], [9.86, 4.491, 15.15], [7.37, 10.117, 21.886], [9.044, 8.496, 20.011], [2.116, 2.381, 23.652], [5.62, 3.753, 22.176], [7.38, 0.726, 17.975], [2.125, 1.144, 19.284], [3.872, 6.336, 23.279], [2.19, 8.778, 20.115], [2.12, 3.751, 22.179], [9.414, 7.35, 15.629], [9.119, 9.003, 22.179], [0.373, 3.574, 18.202], [5.623, 5.191, 23.703], [7.542, 2.086, 19.606], [0.481, 7.922, 19.455], [7.369, 7.591, 21.695], [0.372, 6.338, 23.279], [0.367, 7.59, 21.695], [9.12, 7.632, 23.652], [5.681, 8.655, 19.849], [5.571, 10.254, 18.161], [5.622, 10.441, 23.702], [1.914, 5.011, 18.528], [6.695, 8.647, 17.397], [7.236, 5.689, 19.096], [9.02, 3.633, 20.061], [2.117, 7.631, 23.654], [10.202, 1.124, 16.96], [2.119, 9.002, 22.18], [7.372, 6.338, 23.278], [3.865, 7.59, 21.696], [0.886, 7.461, 15.406], [0.37, 1.088, 23.277], [0.37, 10.116, 21.889], [0.387, 2.118, 19.581], [3.824, 5.603, 19.387], [1.809, 9.944, 16.17], [2.527, 5.098, 16.496], [0.366, 2.339, 21.693], [5.538, 4.249, 16.29], [0.136, 5.891, 19.345], [8.329, 1.735, 16.502], [7.455, 7.699, 19.155], [9.12, 10.441, 23.702], [3.864, 2.339, 21.693], [5.454, 4.793, 18.446], [0.372, 4.867, 21.889], [2.121, 10.44, 23.703], [2.125, 3.63, 20.094], [5.617, 2.383, 23.648], [6.163, 6.632, 15.313], [3.749, 7.681, 19.33], [2.123, 5.19, 23.704], [3.87, 1.089, 23.277], [9.117, 2.383, 23.648], [3.87, 4.866, 21.889], [5.618, 7.632, 23.651], [9.12, 3.753, 22.177], [3.791, 3.443, 17.913], [7.371, 1.089, 23.275], [3.869, 10.115, 21.889], [9.225, 1.087, 19.767], [5.695, 9.319, 15.15], [5.62, 9.003, 22.178], [3.705, 2.24, 19.611], [7.366, 2.342, 21.692], [5.664, 3.538, 19.988], [9.166, 4.922, 18.376], [9.121, 5.191, 23.702], [10.168, 5.272, 16.535], [7.371, 4.868, 21.887], [5.379, 1.06, 19.627], [0.682, 3.989, 14.366], [4.934, 0.826, 16.559], [1.991, 9.356, 13.852], [5.07, 0.12, 12.051], [8.694, 3.359, 15.316], [2.052, 7.04, 18.337], [4.102, 8.946, 17.72], [7.123, 4.799, 14.786], [3.737, 4.013, 15.815], [2.562, 0.757, 14.57], [5.267, 7.848, 16.216], [7.809, 3.255, 17.843], [3.031, 2.48, 15.421], [2.123, 8.981, 11.935], [5.117, 6.7, 17.714], [8.73, 7.018, 17.553], [4.623, 0.773, 13.848], [10.473, 10.135, 13.628], [6.281, 3.088, 11.104], [3.522, 7.79, 15.46]]}, "structure_after_r2SCAN": {"cell_angstrom": [10.5, 10.5, 29.0], "elements": "Si O O Si Si O O O O Si O O O Si O Si O Si O O O O Si O Si Si Si Si O O Si O O O Si Si Si Si O O O O Si O O O Si O O O O O O O O Si O O O O O O O O O Si O Si O Si O Si O O O Hf O O Hf O Hf Hf Hf O O Hf Hf O Hf O O O Hf O Hf O O O O O Hf Hf O O Hf O Hf O O O O O O Hf Hf O O Hf O O O O O Hf O Hf O O O Hf O Hf O O O Hf Hf O O Hf O O O O O O O Mg O O O Mg W Mg W O O Mg O O O Mg Mg O", "tags": "01111010111010101101110001110011001101001000010100111111110111100010000121221121212121122221121111212221221111211112212212112222221221121211212111111111111111111111", "positions_angstrom": [[6.169, 8.598, 8.677], [0.821, 10.417, 11.588], [10.092, 3.215, 9.638], [9.963, 10.072, 10.865], [5.678, 0.59, 14.99], [3.147, 6.063, 6.918], [2.279, 5.039, 11.011], [7.966, 6.501, 6.175], [5.514, 7.854, 9.944], [8.028, 8.406, 12.407], [7.171, 1.202, 14.88], [3.481, 0.656, 8.338], [3.953, 4.814, 13.966], [1.668, 5.991, 7.608], [6.434, 8.851, 12.2], [1.436, 3.488, 6.309], [0.756, 1.488, 13.909], [0.786, 2.876, 13.104], [7.749, 8.847, 8.869], [9.859, 9.641, 15.342], [5.347, 1.231, 10.379], [1.318, 7.396, 11.597], [9.06, 3.06, 6.655], [9.16, 4.525, 7.299], [2.323, 1.757, 8.526], [9.477, 4.089, 10.846], [4.938, 4.977, 12.675], [1.246, 6.212, 10.588], [2.502, 4.258, 5.296], [5.231, 5.897, 5.518], [8.832, 7.873, 9.581], [6.343, 4.319, 13.001], [0.892, 1.212, 9.047], [1.892, 6.64, 9.088], [5.187, 7.974, 11.508], [0.318, 10.201, 16.566], [6.396, 6.218, 6.662], [2.161, 8.614, 15.108], [6.425, 4.864, 7.599], [9.197, 1.808, 7.688], [8.331, 8.041, 13.903], [5.918, 7.503, 7.518], [6.14, 3.351, 7.022], [2.119, 2.193, 6.973], [5.834, 2.175, 8.092], [2.908, 2.838, 9.604], [3.899, 4.96, 5.946], [4.032, 9.069, 11.648], [10.445, 3.09, 5.714], [4.702, 3.563, 6.273], [9.053, 5.766, 14.268], [10.02, 3.251, 12.172], [10.266, 5.51, 10.667], [7.905, 4.037, 10.727], [4.948, 6.518, 12.16], [2.891, 3.594, 11.027], [4.468, 3.919, 11.447], [9.083, 0.756, 10.175], [7.493, 2.953, 6.14], [2.191, 2.766, 12.23], [8.289, 7.46, 11.085], [10.102, 8.844, 9.83], [0.187, 9.228, 17.796], [9.209, 6.753, 8.506], [0.376, 6.528, 6.688], [5.028, 0.92, 8.756], [8.994, 9.727, 12.173], [9.854, 1.72, 9.171], [5.696, 10.062, 8.256], [9.309, 6.097, 7.058], [1.32, 4.409, 7.669], [9.961, 4.6, 14.954], [7.47, 10.214, 21.684], [9.137, 8.588, 19.82], [2.216, 2.479, 23.45], [5.72, 3.85, 21.974], [7.483, 0.827, 17.774], [2.218, 1.249, 19.091], [3.972, 6.434, 23.077], [2.284, 8.879, 19.913], [2.22, 3.849, 21.977], [9.5, 7.44, 15.499], [9.219, 9.1, 21.977], [0.477, 3.686, 17.994], [5.723, 5.288, 23.501], [7.642, 2.184, 19.409], [0.575, 8.001, 19.282], [7.469, 7.688, 21.493], [0.472, 6.435, 23.077], [0.467, 7.687, 21.493], [9.22, 7.73, 23.45], [5.782, 8.769, 19.666], [5.69, 10.345, 17.99], [5.722, 10.538, 23.5], [2.009, 5.11, 18.342], [6.8, 8.728, 17.208], [7.321, 5.774, 18.917], [9.13, 3.728, 19.86], [2.217, 7.728, 23.452], [10.315, 1.218, 16.834], [2.219, 9.099, 21.978], [7.472, 6.435, 23.076], [3.965, 7.687, 21.494], [0.969, 7.555, 15.226], [0.47, 1.186, 23.075], [0.47, 10.213, 21.687], [0.481, 2.224, 19.377], [3.935, 5.706, 19.202], [1.9, 10.02, 16.035], [2.6, 5.198, 16.327], [0.466, 2.437, 21.491], [5.622, 4.312, 16.112], [0.23, 5.979, 19.153], [8.446, 1.824, 16.31], [7.543, 7.781, 18.993], [9.22, 10.538, 23.5], [3.964, 2.437, 21.491], [5.557, 4.89, 18.257], [0.472, 4.964, 21.688], [2.221, 10.537, 23.501], [2.219, 3.723, 19.895], [5.717, 2.48, 23.446], [6.236, 6.715, 15.122], [3.842, 7.78, 19.14], [2.223, 5.287, 23.502], [3.97, 1.186, 23.075], [9.217, 2.48, 23.446], [3.97, 4.963, 21.687], [5.718, 7.73, 23.449], [9.22, 3.851, 21.975], [3.878, 3.548, 17.735], [7.471, 1.186, 23.073], [3.969, 10.213, 21.687], [9.32, 1.192, 19.579], [5.772, 9.439, 14.99], [5.72, 9.101, 21.976], [3.797, 2.328, 19.421], [7.466, 2.439, 21.49], [5.762, 3.633, 19.787], [9.26, 5.017, 18.19], [9.221, 5.288, 23.5], [10.238, 5.389, 16.341], [7.471, 4.966, 21.685], [5.473, 1.154, 19.442], [0.801, 4.101, 14.199], [5.03, 0.953, 16.422], [2.084, 9.464, 13.717], [5.116, 0.137, 12.0], [8.818, 3.449, 15.119], [2.15, 7.136, 18.16], [4.214, 9.048, 17.529], [7.219, 4.885, 14.619], [3.803, 4.072, 15.692], [2.646, 0.843, 14.453], [5.363, 7.943, 16.038], [7.931, 3.342, 17.637], [3.071, 2.548, 15.31], [2.148, 9.014, 11.825], [5.217, 6.797, 17.527], [8.819, 7.098, 17.406], [4.683, 0.899, 13.731], [10.557, 10.224, 13.525], [6.322, 3.116, 11.092], [3.614, 7.882, 15.292]]}, "run_times": ["melt and quench of 2 cells with the learned potential PET-MAD, 64 runs (164 atoms): 1,999 to 5,488 s each on 4 vCPUs (AMD EPYC, Intel Xeon).", "r²SCAN relaxation, 128 runs (164 atoms): 104 to 896 s each on 16 vCPUs (AMD EPYC, Intel Xeon).", "HSE06 single point, 4 runs (164 atoms): 408 to 715 s each on 16 vCPUs (AMD EPYC, Intel Xeon)."]}